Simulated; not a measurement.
{"formula": "TmRe2", "space_group": "P6_3/mmc", "property": "vacancy", "of": {"defect": "Re vacancy", "site": ["Re", "6h", 0.8289, 0.6578, 0.25], "charge": 0}, "method": {"name": "r²SCAN supercell, relaxed in a fixed cell", "program": "our DFT code", "known_error": "In 25 pure metals the vacancy's energy was 0.3 eV from the measured one on average and up to 1.1 eV off; no alloy or metallic compound was checked, and of magnetic compounds only two oxides, whose O vacancies were 0.3 and 0.9 eV too high."}, "notes": ["It is in a supercell of 48 atoms that repeats every 10.2 Å.", "The 4f electrons of Tm are held in the core, so their moments are left out, and their number can't change beside a vacancy.", "In the compound the chemical potential of Re is at most its element's, and wherever it is lower, the vacancy costs less by as much.", "An element's sites are numbered in the order in which the structure lists them.", "The values leave out spin–orbit coupling.", "The remaining notes are on the crystal's structure and ground state.", "Tm is calculated as trivalent, with its 4f electrons held in the core, so their moment and levels are left out. Its PAW file is pslibrary's, regenerated with an added f projector that was set by agreement with VASP.", "The ground state's values with spin–orbit coupling are our DFT code's without it, plus the changes that VASP finds in r²SCAN, since our DFT code can't add it with our PAW files that hold 4f electrons in the core."], "values": {"formation_energy_with_its_atom_put_in_its_element_eV": 3.28, "the_same_with_no_atom_moved_eV": 3.57, "element_as": "hcp Re (space group P6_3/mmc)", "change_of_net_moment_without_4f_moments_muB": 0.0}, "structure": {"cell": {"a": 5.36, "c": 8.731}, "sites": [["Tm", "4f", "1/3", "2/3", 0.0618], ["Re", "2a", 0, 0, 0], ["Re", "6h", 0.8289, 0.6578, 0.25]], "relaxed_in": "r²SCAN", "starting_structure": "a calculated one from the Materials Project"}, "ground_state": {"method": "r²SCAN", "program": "our DFT code", "energy_above_hull_meV_per_atom": 0, "magnetic_order_without_4f_moments": "none"}, "notes_on_the_results": {"notes": ["Of the sites that DFT relaxed, the cheapest is Re2.", "Relaxing moves the nearest atoms: 6 Re by 0.01 Å outwards on average; 2 Tm by 0.01 Å outwards.", "A learned potential (PET-OMat) gave DFT its first guesses, and found no other low minimum by pushing the atoms around this vacancy. Also relaxed: Re1, 0.08 eV higher (its largest move is Re's 0.14 Å)."]}, "run_times": {"this_property": ["The learned potential PET-OMat, relaxations of a supercell with a vacancy (47 atoms, 2 defect positions): 32 s on 16 vCPUs (AMD EPYC).", "Our DFT code, r²SCAN relaxation in a fixed cell, 3 runs (3×3×3 k-mesh): from 39 s (47 atoms, 5 steps) to 51 s (47 atoms, 6 steps) on 16 vCPUs (AMD EPYC), summing to 2.1 min.", "Our DFT code, r²SCAN single point, 8 runs (47 atoms): from 23 s (3×3×3 k-mesh) to 3.3 min (192 k-points) on 16 vCPUs (AMD EPYC), summing to 9.9 min.", "Our DFT code, r²SCAN single point, 2 runs (12 atoms): 14 s (108 k-points) and 52 s (768 k-points) on 4 vCPUs (AMD EPYC).", "Together these used 3.4 vCPU-hours.", "Its runs, timed or not, include those on the perfect crystal, but not any shared ones behind its element's energy."]}}